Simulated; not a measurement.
{"formula": "Ca5Cd3", "space_group": "P4/mmm", "property": "orbital make-up of the electronic states", "method": {"name": "r²SCAN, with Löwdin's projections of the states", "program": "our DFT code", "known_error": "In our tests on 61 crystals, our DFT code and VASP agreed within 0.05 eV on a centre and 1 point on a share nine times in ten, but another choice of orbitals often changes a share by 10 to 60% of itself, and typically moves a centre by 0.1 eV, or by 0.3 for an early metal's d and 0.7 for a metal's p."}, "notes": ["Our DFT code projects the states on free atoms' orbitals, made orthogonal by Löwdin's method, and our own script averages over energy, so counts and shares are approximate.", "A shell's centre is the mean energy of the middle 80% of its filled states, over all its element's atoms, and its marks are the means around their 10% and 90% points. Its count includes its share of the bonds, so a formally empty shell has one too.", "In our tests against measurement (in arXiv:1505.05245 and arXiv:2007.11150), r²SCAN put the d states of Zn and Cd 1.6 to 3.2 eV too high.", "Energies are from the Fermi level, and states are counted down to −17 eV. A shell may have gaps between its marks, so its centre is a mean and needn't be a level. Weight in a distant band can pull a mark far out, and the centre too.", "Densities of states are of both spins, and are converged to about 5%, except beside narrow peaks and in dips. Those at the Fermi level are averaged over about 0.1 eV, so beside a steep edge they take in its tail.", "The rest of the states lies in shells that aren't named, such as most elements' outer s, or in no orbital, as between the atoms. Most metals' empty p shells aren't projected on, so their neighbours' counts and shares take in part of that weight.", "The empty d shell of Ca is projected on for the shares, and not for the counts.", "The d shell of Ca is wide enough to take in part of the neighbours' states, so its weight at the Fermi level can be too high."], "structure": {"cell": {"a": 3.846, "c": 17.116}, "sites": [["Ca", "1a", 0, 0, 0], ["Ca", "2g", 0, 0, 0.2184], ["Ca", "2h", 0.5, 0.5, 0.3909], ["Cd", "1b", 0, 0, 0.5], ["Cd", "2h", 0.5, 0.5, 0.1119]], "relaxed_in": "r²SCAN", "starting_structure": "a calculated one from the Alexandria database"}, "values": {"filled_shells": {"Cd 4d": {"electrons_per_atom": 10.0, "centre_eV": -8.91, "lower_mark_eV": -9.0, "upper_mark_eV": -8.8}}, "states_at_the_fermi_level_per_eV_per_atom": 0.76, "mean_states_per_eV_per_atom_in_ranges_from_the_fermi_level": {"−1.5 to 0 eV": 0.61, "−0.3 to 0 eV": 0.74, "0 to 0.3 eV": 0.66, "0 to 1.5 eV": 0.79}, "shares_at_the_fermi_level_percent": {"Ca 3d": 60, "the rest": 39}, "states_at_the_fermi_level_per_eV_per_atom_of_its_element": {"Ca 3d": 0.74, "Cd 4d": 0.008}}, "ground_state": {"method": "r²SCAN", "program": "our DFT code", "energy_above_hull_meV_per_atom": 3, "magnetic_order": "none"}, "notes_on_the_results": {"notes": ["Within 1.5 eV of the Fermi level the density of states, per eV and atom and averaged over about 0.1 eV, is highest (1.42) at +1.20 eV. Within 1.5 eV of the Fermi level it is lowest (0.40) at −1.20 eV."]}, "run_times": {"this_property": ["Our DFT code, r²SCAN single point with density of states, 2 runs (8 atoms, 243 k-points, 1,156-point k-mesh for the density of states): 8 to 15 s each on 16 vCPUs.", "Of these, the runs added for the analysis of the shells (methods run: r²SCAN) used 2.1 vCPU-minutes.", "Of these, the runs added for the analysis of the Fermi level (methods run: r²SCAN) used 4.0 vCPU-minutes.", "A calculation may also rest on runs that weren't added for it."]}}